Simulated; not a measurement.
{"formula": "TiTaSb", "space_group": "I4/mmm", "property": "plasma frequency and Fermi velocity", "method": {"name": "r²SCAN", "program": "The DFT code and BoltzTraP2 26.3.1", "known_error": "In our tests on 28 metals, its plasma frequencies missed the measured ones by 13% in the median and were mostly too high, most of all in the magnets Fe and FeSn, at 1.7 and 2.6 times the measured."}, "notes": ["BoltzTraP2 interpolated the bands from 1050 irreducible k-points. The sums over the Fermi surface are at 300 K, without spin–orbit coupling, averaged over magnetic domains. The plasma frequency is Drude's, unscreened. All electrons are taken to have one mean free path λ, which isn't calculated. Correlations that make electrons heavier are left out.", "These are the figures of the magnetic order that is given, and can change much with that order."], "caution": "The crystal's structure or ground state is in some doubt; see the notes after the results.", "structure": {"cell": {"a": 4.048, "c": 14.309}, "sites": [["Ti", "4e", 0, 0, 0.1568], ["Ta", "4c", 0, 0.5, 0], ["Sb", "4e", 0, 0, 0.3526]], "relaxed_in": "r²SCAN", "starting_structure": "a calculated one from the Alexandria database"}, "values": {"plasma_frequency_eV": 2.68, "rms_fermi_velocity_1e5_m_per_s": 3.17, "resistivity_times_mean_free_path_1e-16_ohm_m2": 23.9, "lowest_plasma_frequency_eV": 1.57, "highest_plasma_frequency_eV": 3.09, "resistivity_times_mean_free_path_along_best_axis_1e-16_ohm_m2": 18.7, "resistivity_times_mean_free_path_along_worst_axis_1e-16_ohm_m2": 54.3}, "ground_state": {"method": "r²SCAN", "program": "dft", "energy_above_hull_meV_per_atom": 5, "magnetic_order": "antiferromagnetic"}, "notes_on_the_results": {"notes": ["The plasma frequency is 3.09 eV in the ab plane and 1.57 along c, with a root mean square of 2.68. On their own k-mesh, these sums have 0.53 states per eV and atom at the Fermi level.", "The resistivity times λ is 18.7 × 10⁻¹⁶ Ω m² in the ab plane and 54.3 along c, with a harmonic mean of 23.9.", "The remaining notes are on the crystal's structure and ground state.", "Only some starts reach its moments, and DFT often gives such a metal moments that the real one lacks, so this one's may not be real."]}, "run_times": {"this_property": ["r²SCAN single point with band energies, 8 runs (12 atoms, 400 k-points, spin-polarised): from 26 s (bands at 69 k-points) to 65 s (bands at 320 k-points) on 16 vCPUs (AMD EPYC), summing to 6.5 min.", "BoltzTraP2, band interpolation and Boltzmann transport, 4 runs (12 atoms): from 3 s (12 bands, 69 irreducible k-points) to 8 s (12 bands, 1,050 irreducible k-points) on 4 vCPUs (Intel Xeon), summing to 18 s.", "Together these used 1.7 vCPU-hours."]}}